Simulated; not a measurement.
{"formula": "Ba2CaSe3", "space_group": "P-3m1", "property": "band gap under pressure", "method": {"name": "r²SCAN+rVV10, from cells of slightly less and more volume with the shape and atoms relaxed, at 0 K", "program": "dft", "known_error": "In our tests of r²SCAN on nine mostly stiff crystals without moments, the gap's dE/d ln V was on average 1.0 eV from the measured one and its dE/dP 7 meV per GPa, though a soft crystal's error per GPa can be many times that."}, "notes": ["The remaining notes are on the crystal's structure and ground state.", "The gap in r²SCAN+rVV10 is typically 20 to 30% too narrow, by our tests."], "values": {"gap_slope_with_pressure_meV_per_GPa": -45.1, "gap_slope_with_log_volume_eV": 1.99, "least_direct_gap_slope_with_log_volume_eV": 1.95, "hydrostatic_bulk_modulus_GPa": 44.1}, "structure": {"cell": {"a": 4.502, "c": 11.091}, "sites": [["Ba", "2d", "1/3", "2/3", 0.322], ["Ca", "1a", 0, 0, 0], ["Se", "1b", 0, 0, 0.5], ["Se", "2d", "1/3", "2/3", 0.856]], "relaxed_in": "r²SCAN+rVV10", "starting_structure": "a calculated one from the Open Quantum Materials Database"}, "ground_state": {"method": "r²SCAN+rVV10", "program": "dft", "energy_above_hull_meV_per_atom": 37, "band_gap_eV": 2.21, "magnetic_order": "none"}, "notes_on_the_results": {"notes": ["With 2% less and more volume (steps of 0.02 in ln V), and the shape and atoms relaxed, the pressure changes by +0.92 and −0.84 GPa, which is a bulk modulus of 44.1 GPa. Each 1% of volume changes a by 0.35% and c by 0.30%.", "The r²SCAN+rVV10 gap changes by −41 meV when squeezed and by +39 meV when stretched, so dE/d ln V is 1.99 eV and dE/dP is −45.1 meV per GPa.", "The least direct gap changes by −40 meV when squeezed and by +38 meV when stretched, so its dE/d ln V is 1.95 eV and its dE/dP is −44.4 meV per GPa."]}, "run_times": {"this_property": ["r²SCAN+rVV10 relaxation in a fixed cell, 5 runs (6 atoms, 243 k-points): from 6 s (1 step) to 9 s (3 steps) on 16 vCPUs (AMD EPYC), summing to 37 s.", "r²SCAN+rVV10 single point with band energies, 3 runs (6 atoms, 50 k-points, bands at 34 k-points): 7 to 8 s each on 4 vCPUs (AMD EPYC), summing to 22 s.", "Together these used 11 vCPU-minutes."]}}